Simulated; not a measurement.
{"formula": "Au", "space_group": "Fm-3m", "property": "sound speeds, the Debye temperature, and rough estimates of the thermal conductivity", "method": {"name": "Christoffel's equation for sound, starting from the crystal as relaxed in revPBE", "program": "dft", "run_in": "revPBE", "by_quantity": ["Debye temperature, longitudinal speed of sound, transverse speed of sound: revPBE, from the elastic constants"], "in_general": "The elastic constants, from strained cells in the ground state's own method, give the speeds and the Debye temperature. Cahill's model gives the conductivity of a glass, and Slack's formula a rough one for the crystal, with no scattering calculated and the anharmonicity guessed from Poisson's ratio. In our test on 51 measured crystals, with r²SCAN's elastic constants, Slack's was typically off by a factor of 2.6, either way. The ground state's own program gives the stresses. Our own scripts fit the elastic constants to them, and apply the published formulas."}, "values": {"longitudinal_sound_speed_of_a_polycrystal_in_km/s": 2.89, "shear_sound_speed_of_a_polycrystal_in_km/s": 0.97, "Debye_mean_of_the_sound_speeds_in_km/s": 1.09, "highest_sound_speed_in_any_direction_in_km/s": 2.97, "lowest_sound_speed_in_any_direction_in_km/s": 0.75, "acoustic_impedance_of_a_polycrystal_in_MRayl": 51.4, "Debye_temperature_from_the_elastic_constants_in_K": 123, "least_lattice_thermal_conductivity_at_300_K_by_Cahill's_model_in_W/(m_K)": 0.37, "lattice_thermal_conductivity_at_300_K_by_Slack's_formula_in_W/(m_K)": null}, "structure": {"cell": {"a": 4.187}, "sites": [["Au", "4a", 0, 0, 0]], "relaxed_in": "revPBE", "starting_structure": "a measured one from the Crystallography Open Database"}, "notes_on_the_results": {"notes": ["Sound, from the elastic constants by the DFT code's revPBE: in a polycrystal 2.89 km/s lengthwise and 0.97 in shear, from a bulk modulus of 126 GPa, a shear modulus of 16.7 GPa and a density of 17.82 g/cm³. Its acoustic impedance is 51.4 MRayl.", "The three waves' speeds in km/s are 2.80, 1.14 and 1.14 along a. Over all directions they range from 0.75 to 2.97.", "Debye temperature: 123 K, from a mean speed of 1.09 km/s, which is over the single crystal's directions and weights the slowest waves most.", "Cahill's model gives 0.37 W/(m K) at 300 K for the conductivity that its lattice would have as a glass, which is roughly the least that it could have.", "In revPBE it is a metal, whose electrons carry and scatter heat, so Slack's estimate is left out."]}, "run_times": {"this_calculation": ["revPBE relaxation in a fixed cell for the elastic constants, 2 runs (1 atom, 28×28×28 k-mesh, 1 step): 9 s each on 4 vCPUs (Intel Xeon)."]}}